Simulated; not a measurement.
{"conductor": "Cu (fcc)", "boundary": "Σ11 (113)[1-10] symmetric tilt boundary", "disorientation_deg": 50.5, "guest": "Mg", "series": ["The resistance that guests add to the Σ11 (113)[1-10] symmetric tilt boundary of Cu (fcc)", "The resistance that Mg adds to conductors' grain boundaries"], "method": "Landauer transmission at zero bias between two semi-infinite perfect crystals, from plane-wave PAW DFT in our DFT code, in r²SCAN, PBEsol and LAK (the meta-GGA of Lebeda, Aschebrock and Kümmel), all on one structure. The junction's potential comes from a slab of 90 atoms, with about 15 Å or more of each crystal, k-points that span 38 Å or more, a Gaussian smearing of 0.1 eV and no search for lower electronic states. Each crystal's potential comes from a bulk run of its own. The plane waves fade out smoothly around 450 eV in r²SCAN, 360 eV in PBEsol and 570 eV in LAK. The conductance per area, G, is averaged over the electrons' energies at 300 K, with the atoms at rest, and is summed over 1,676 inequivalent k-points in r²SCAN, which the program refined. With G₁ and G₂ the perfect crystals' ballistic conductances, the specific resistance is 1/G − (1/G₁ + 1/G₂)/2, a formula that takes the arriving electrons' directions to be randomised. 1 fΩ m² is 10⁻¹⁵ Ω m². Those sizes and methods are of the cell with 4.72 guests per nm². The clean boundary has the same cutoffs, in its own repeat.", "structure_found_by": "The clean boundary is flat, ordered and at 0 K. 2,376 trials on interatomic potentials, ranked by the learned potential PET-MAD, proposed its forms. r²SCAN relaxed the best in a periodic bicrystal, whose boundaries are about 12 Å apart, and this is the lowest that ended soundly, or the simplest that ties with it. It was then set between two perfect crystals at r²SCAN's lattice, which were held at the offset of that bicrystal's grains, and r²SCAN relaxed the 18 Å between them again, in a slab with about 7 Å or more of each. At 1.18 guests per nm², a learned potential proposed the guest's sites, r²SCAN relaxed 4 of them, and the lowest sound one was taken. Each denser cell starts from that site in a smaller repeat, with no new search, so it needn't be the lowest form at its coverage, and whether it would form wasn't calculated. Every cell was relaxed as a bicrystal with guests at one of its two boundaries, whose grains could part and slide, and then between perfect crystals as the clean one was. The guests are an ordered array, and not a random one. The dilute guest had no moment over 0.1 μB, so no cell has spin.", "tests": "On 15 ordered grain boundaries in 11 conductors, 25 Å of each crystal in the slab changed the resistance by at most 0.5%. Relaxing a region about 10 Å thicker around each of those boundaries changed its resistance by at most 2%. As a second code, SIESTA with TBtrans repeated 200 of our smaller ordered boundaries in PBEsol, on the same structures and by the same formula. Of those, 95 had a guest, and 183 were drawn at random. It gave no result on 2 more. Our DFT code's whole resistance differed from SIESTA's by a median 1.3%, and by at most 20%. In seven null tests, in which the guest was the host's own atom in a shaken supercell, the resistance came within 1.5% of the clean boundary's, and our margin for a real change is twice that. Without the refined run, what the guests add in the main method moved by a median 0.2% of the clean boundary's resistance, and by at most 3%, in 51 cells of 19 cases. A null test at copper's coherent twin was then 3.6% off, so without that run the margin is 7% at a boundary that reflects under a tenth.", "lab_check": "We found no usable measurement of what a known amount of an impurity adds to a boundary's resistance. On elemental metals' clean boundaries this method missed its lab check, as in earlier studies, since real polycrystals resisted up to several times as much.", "the_dilute_site": {"about": "In r²SCAN, PBEsol and RPBE, on r²SCAN's structures, scaled to each method's lattice, at a fixed length and at 0 K. A negative energy favours the boundary over the guest's lowest site in the bulk. In 20 tests, twice the area moved such an energy by about 0.04 eV on average (3 to 6% of the mean size), and by 0.2 eV at most. The lab check above isn't of these energies.", "sort": "in place of Cu", "distance_from_the_boundary's_plane_A": 0.0, "segregation_energy_eV": {"r²SCAN": -0.24, "PBEsol": -0.26, "RPBE": -0.21}}, "by_coverage": [{"guests_per_nm2": 1.18, "guests'_spacing_along_their_rows_and_between_those_A": [9.8, 8.7], "doubts": ["Some of these results are doubtful; see the notes after them."], "results": {"r²SCAN": {"specific_resistance_fOhm_m2": 0.0721, "conductance_per_fOhm_m2": 1.048, "perfect_crystal's_ballistic_conductance_per_fOhm_m2": 1.13, "percent_of_channels_reflected": 7.56, "program's_estimate_of_the_k_sum's_error_in_the_conductance_percent": 0.4}, "PBEsol": {"specific_resistance_fOhm_m2": 0.0719, "conductance_per_fOhm_m2": 1.051, "perfect_crystal's_ballistic_conductance_per_fOhm_m2": 1.14, "percent_of_channels_reflected": 7.56, "program's_estimate_of_the_k_sum's_error_in_the_conductance_percent": 0.4}, "LAK": {"specific_resistance_fOhm_m2": 0.0736, "conductance_per_fOhm_m2": 1.045, "perfect_crystal's_ballistic_conductance_per_fOhm_m2": 1.13, "percent_of_channels_reflected": 7.69, "program's_estimate_of_the_k_sum's_error_in_the_conductance_percent": 0.4}}, "clean_boundary's_specific_resistance_fOhm_m2": {"r²SCAN": 0.065, "PBEsol": 0.0651, "LAK": 0.067}, "added_resistance_fOhm_m2": {"r²SCAN": 0.0071, "PBEsol": 0.0068, "LAK": 0.0066}, "added_as_percent_of_the_clean": {"r²SCAN": 11, "PBEsol": 10, "LAK": 10}, "agreement": "All 3 methods with a value have it raise the resistance, by 10% to 11%.", "in_r²SCAN": {"guest's_neighbours_within_1.25_times_its_shortest_bonds_A": {"Cu": [2.59, 2.59, 2.6, 2.6, 2.62, 2.62, 2.62, 2.62, 2.68, 2.68, 2.68, 2.68]}, "widening_over_the_clean_boundary_A": 0.05, "grains'_slide_from_the_start_A": 0.0, "largest_change_in_a_distance_under_3.5_A_from_the_start_A": 0.01, "guest's_Bader_charge_e": 1.59}, "notes_on_the_results": {"doubts": ["In r²SCAN and PBEsol and LAK this cell or the clean one lacks the second, refined self-consistent run, so their difference is less sure."]}}, {"guests_per_nm2": 3.14, "guests'_spacing_along_their_rows_and_between_those_A": [5.7, 5.6], "doubts": ["Some of these results are doubtful; see the notes after them."], "results": {"r²SCAN": {"specific_resistance_fOhm_m2": 0.0943, "conductance_per_fOhm_m2": 1.025, "perfect_crystal's_ballistic_conductance_per_fOhm_m2": 1.13, "percent_of_channels_reflected": 9.66, "program's_estimate_of_the_k_sum's_error_in_the_conductance_percent": 0.4}, "PBEsol": {"specific_resistance_fOhm_m2": 0.0935, "conductance_per_fOhm_m2": 1.028, "perfect_crystal's_ballistic_conductance_per_fOhm_m2": 1.14, "percent_of_channels_reflected": 9.61, "program's_estimate_of_the_k_sum's_error_in_the_conductance_percent": 0.4}, "LAK": {"specific_resistance_fOhm_m2": 0.0945, "conductance_per_fOhm_m2": 1.022, "perfect_crystal's_ballistic_conductance_per_fOhm_m2": 1.13, "percent_of_channels_reflected": 9.65, "program's_estimate_of_the_k_sum's_error_in_the_conductance_percent": 0.5}}, "clean_boundary's_specific_resistance_fOhm_m2": {"r²SCAN": 0.065, "PBEsol": 0.0651, "LAK": 0.067}, "added_resistance_fOhm_m2": {"r²SCAN": 0.0293, "PBEsol": 0.0284, "LAK": 0.0274}, "added_as_percent_of_the_clean": {"r²SCAN": 45, "PBEsol": 44, "LAK": 41}, "agreement": "All 3 methods with a value have it raise the resistance, by 41% to 45%.", "in_r²SCAN": {"guest's_neighbours_within_1.25_times_its_shortest_bonds_A": {"Cu": [2.57, 2.57, 2.6, 2.6, 2.64, 2.64, 2.64, 2.64, 2.68, 2.68, 2.68, 2.68]}, "widening_over_the_clean_boundary_A": 0.13, "grains'_slide_from_the_start_A": 0.0, "largest_change_in_a_distance_under_3.5_A_from_the_start_A": 0.14, "guest's_Bader_charge_e": 1.59}, "notes_on_the_results": {"doubts": ["In r²SCAN and PBEsol and LAK this cell or the clean one lacks the second, refined self-consistent run, so their difference is less sure."]}}, {"guests_per_nm2": 4.72, "guests'_spacing_along_their_rows_and_between_those_A": [4.4, 4.8], "doubts": ["Some of these results are doubtful; see the notes after them."], "results": {"r²SCAN": {"specific_resistance_fOhm_m2": 0.114, "conductance_per_fOhm_m2": 1.005, "perfect_crystal's_ballistic_conductance_per_fOhm_m2": 1.13, "percent_of_channels_reflected": 11.4, "program's_estimate_of_the_k_sum's_error_in_the_conductance_percent": 0.3}, "PBEsol": {"specific_resistance_fOhm_m2": 0.111, "conductance_per_fOhm_m2": 1.01, "perfect_crystal's_ballistic_conductance_per_fOhm_m2": 1.14, "percent_of_channels_reflected": 11.2, "program's_estimate_of_the_k_sum's_error_in_the_conductance_percent": 0.4}, "LAK": {"specific_resistance_fOhm_m2": 0.115, "conductance_per_fOhm_m2": 1.002, "perfect_crystal's_ballistic_conductance_per_fOhm_m2": 1.13, "percent_of_channels_reflected": 11.5, "program's_estimate_of_the_k_sum's_error_in_the_conductance_percent": 0.3}}, "clean_boundary's_specific_resistance_fOhm_m2": {"r²SCAN": 0.065, "PBEsol": 0.0651, "LAK": 0.067}, "added_resistance_fOhm_m2": {"r²SCAN": 0.0485, "PBEsol": 0.0458, "LAK": 0.0477}, "added_as_percent_of_the_clean": {"r²SCAN": 75, "PBEsol": 70, "LAK": 71}, "agreement": "All 3 methods with a value have it raise the resistance, by 70% to 75%.", "in_r²SCAN": {"guest's_neighbours_within_1.25_times_its_shortest_bonds_A": {"Cu": [2.53, 2.54, 2.58, 2.58, 2.65, 2.65, 2.66, 2.66, 2.68, 2.68, 2.7, 2.7]}, "widening_over_the_clean_boundary_A": 0.2, "grains'_slide_from_the_start_A": 0.0, "largest_change_in_a_distance_under_3.5_A_from_the_start_A": 0.16, "guest's_Bader_charge_e": 1.58}, "notes_on_the_results": {"doubts": ["In r²SCAN and PBEsol and LAK this cell or the clean one lacks the second, refined self-consistent run, so their difference is less sure."]}}], "the_boundary": {"about": "In r²SCAN, for the clean boundary in the periodic bicrystal. A bond joins atoms within 3.05 Å. An atom is disturbed if its neighbours lie, as a root mean square, over a tenth of the shortest bond from their places in either grain.", "lattice_constants_A": [3.576, 3.576, 3.576], "energy_J_m2": 0.348, "excess_volume_A3_per_A2": 0.14, "repeat's_area_A2": 10.6, "the_boundary's_plane_is": "a mirror", "disturbed_atoms_per_nm2": 28.3, "net_bonds_missing_per_nm2": 9.4, "shortest_distances_A": {"bicrystal": {"Cu–Cu": 2.39}, "bulk": {"Cu–Cu": 2.53}}}, "structure_at_4.72_guests_per_nm2": {"guest's_place_among_the_atoms_between_counted_from_0": 17, "repeat_in_the_plane_A": [[5.0567, 0.0, 0.0], [-1.2642, 4.1928, 0.0]], "lower_crystal": {"fills_the_heights_below_A": 2.778, "vectors_A": [[-2.5284, 0.0, 0.0], [1.2642, -4.1928, 0.0], [1.2642, -1.9058, 1.0781]], "atoms_A": [["Cu", 4.433, 0.952, 5.473]]}, "atoms_between_A": [["Cu", 3.169, 0.569, 3.314], ["Cu", 0.641, 0.569, 3.312], ["Cu", 3.17, 2.855, 4.397], ["Cu", 0.64, 2.855, 4.397], ["Cu", 4.435, 0.947, 5.471], ["Cu", 1.903, 0.948, 5.47], ["Cu", 1.903, 3.234, 6.552], ["Cu", -0.621, 3.236, 6.555], ["Cu", 3.167, 1.33, 7.621], ["Cu", 0.644, 1.333, 7.639], ["Cu", 3.162, 3.614, 8.697], ["Cu", 0.645, 3.621, 8.719], ["Cu", 4.425, 1.694, 9.779], ["Cu", 1.918, 1.723, 9.81], ["Cu", -0.644, 3.931, 10.841], ["Cu", 1.909, 4.042, 10.897], ["Cu", 3.17, 2.114, 12.118], ["Mg", 0.648, 1.985, 12.118], ["Cu", 1.909, 4.042, 13.34], ["Cu", -0.644, 3.931, 13.396], ["Cu", 1.918, 1.723, 14.427], ["Cu", 4.425, 1.694, 14.458], ["Cu", 0.645, 3.621, 15.518], ["Cu", 3.162, 3.614, 15.54], ["Cu", 0.644, 1.333, 16.598], ["Cu", 3.167, 1.33, 16.616], ["Cu", -0.622, 3.236, 17.682], ["Cu", 1.902, 3.234, 17.685], ["Cu", 4.435, 0.947, 18.766], ["Cu", 1.903, 0.948, 18.767], ["Cu", 3.169, 2.855, 19.84], ["Cu", 0.64, 2.855, 19.84], ["Cu", 3.169, 0.569, 20.923], ["Cu", 0.641, 0.569, 20.925]], "upper_crystal": {"fills_the_heights_above_A": 21.459, "vectors_A": [[2.5284, 0.0, 0.0], [-1.2642, 4.1928, 0.0], [-1.2642, 1.9058, 1.0781]], "atoms_A": [["Cu", 4.433, 0.952, 18.764]]}}, "run_times": ["r²SCAN relaxation between two leads, in our DFT code (29 atoms): 22 s on 16 vCPUs (AMD EPYC).", "r²SCAN relaxation of a bicrystal and its third vector, in our DFT code (176 atoms): 162 s on 32 vCPUs (AMD EPYC).", "r²SCAN relaxation of a bicrystal and its third vector, in our DFT code (176 atoms): 11 s on one H200.", "r²SCAN relaxation between two leads, in our DFT code, 3 runs (58 to 232 atoms): 48 to 261 s each on 32 vCPUs (AMD EPYC).", "r²SCAN transmission in our DFT code (360 atoms): 948 s on one H100.", "PBEsol transmission in our DFT code (360 atoms): 901 s on one H100.", "LAK transmission in our DFT code (360 atoms): 1,148 s on one H100.", "r²SCAN transmission in our DFT code (45 atoms): 321 s on 16 vCPUs (AMD EPYC).", "PBEsol transmission in our DFT code (45 atoms): 476 s on 16 vCPUs (Intel Xeon).", "LAK transmission in our DFT code (45 atoms): 633 s on 16 vCPUs (AMD EPYC).", "r²SCAN relaxation of a bicrystal and its third vector, in our DFT code, 4 runs (44 to 66 atoms): 45 to 127 s each on 16 vCPUs (AMD EPYC, Intel Xeon).", "r²SCAN transmission in our DFT code, 2 runs (90 to 135 atoms): 712 to 1,700 s each on 32 vCPUs (AMD EPYC).", "PBEsol transmission in our DFT code, 2 runs (90 to 135 atoms): 1,847 to 4,794 s each on 32 vCPUs (Intel Xeon).", "LAK transmission in our DFT code, 2 runs (90 to 135 atoms): 896 to 1,709 s each on 32 vCPUs (AMD EPYC)."]}